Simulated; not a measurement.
{"formula": "Zr2SiAsTe2", "space_group": "P-4m2", "property": "electric field gradients and quadrupole couplings", "method": {"name": "r²SCAN+rVV10", "program": "dft", "known_error": "In our tests on 74 crystals, 83 quadrupole couplings of various elements lay typically 10% from the measured ones, and within 25% four times in five, though small ones can be far off."}, "notes": ["The gradients are for atoms at rest. Vzz is the tensor's principal value of largest size. A coupling is the size of eQVzz/h, for the isotope's tabulated quadrupole moment Q (Stone, IAEA, INDC(NDS)-0833, 2021).", "Spin–orbit coupling is left out, which can move the gradients at and beside Te. In our tests it moved some heavy elements' by next to nothing, and Bi's in Bi₂Se₃ by over half."], "caution": "Some of these results are doubtful; see the notes after them.", "structure": {"cell": {"a": 3.735, "c": 10.018}, "sites": [["Zr", "2g", 0, 0.5, 0.2072], ["Si", "1a", 0, 0, 0], ["As", "1b", 0.5, 0.5, 0], ["Te", "2g", 0, 0.5, 0.6559]], "relaxed_in": "r²SCAN+rVV10", "starting_structure": "a calculated one from the Materials Project"}, "values": {"sites": {"Zr": {"Vzz_1e21_V_per_m2": -1.96, "asymmetry": 0.49, "isotope": "91Zr", "quadrupole_coupling_size_MHz": 8.33, "highest_NQR_line_MHz": 2.4}, "Si": {"Vzz_1e21_V_per_m2": -7.71, "asymmetry": 0.0}, "As": {"Vzz_1e21_V_per_m2": -17.3, "asymmetry": 0.0, "Vzz_axis": "along c", "isotope": "75As", "quadrupole_coupling_size_MHz": 130, "highest_NQR_line_MHz": 64.9}, "Te": {"Vzz_1e21_V_per_m2": -3.19, "asymmetry": 0.67}}}, "ground_state": {"method": "r²SCAN+rVV10", "program": "dft", "energy_above_hull_meV_per_atom": 14, "magnetic_order": "none"}, "notes_on_the_results": {"notes": ["By Löwdin's projections, As's p orbital along the axis of Vzz holds 1.37 electrons, and the two across it 1.09 each on average. These counts move charge from anions to cations, so they compare only between sites with like neighbours, and to about 0.03 electron. In our tests such counts followed large changes of a gradient, but not always those of about 10%.", "At Zr, Si and Te, a coarser mesh of k-points may change the gradient by up to a quarter, or by 0.04 × 10²¹ V/m² where it is small."]}, "run_times": {"this_property": ["r²SCAN+rVV10 single point with electric field gradients (6 atoms, 2,890 k-points): 16 s on 16 vCPUs (AMD EPYC).", "r²SCAN+rVV10 single point with electric field gradients (6 atoms, 1,296 k-points): 31 s on 4 vCPUs (AMD EPYC).", "r²SCAN+rVV10 single point (6 atoms, 845 k-points): 26 s on 4 vCPUs (AMD EPYC).", "Together these used 8.1 vCPU-minutes."]}}